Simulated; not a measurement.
{"formula": "NiRu5Ga6", "space_group": "Immm", "property": "plasma frequency and Fermi velocity", "method": {"name": "r²SCAN", "program": "The DFT code and BoltzTraP2 26.3.1", "known_error": "In our tests on 28 metals, its plasma frequencies missed the measured ones by 13% in the median and were mostly too high, most of all in the magnets Fe and FeSn, at 1.7 and 2.6 times the measured."}, "notes": ["BoltzTraP2 interpolated the bands from 4232 irreducible k-points. The sums over the Fermi surface are at 300 K, without spin–orbit coupling. The plasma frequency is Drude's, unscreened. All electrons are taken to have one mean free path λ, which isn't calculated. Correlations that make electrons heavier are left out."], "values": {"plasma_frequency_eV": 4.99, "rms_fermi_velocity_1e5_m_per_s": 5.3, "resistivity_times_mean_free_path_1e-16_ohm_m2": 11.4, "lowest_plasma_frequency_eV": 4.61, "highest_plasma_frequency_eV": 5.46, "resistivity_times_mean_free_path_along_best_axis_1e-16_ohm_m2": 10.2, "resistivity_times_mean_free_path_along_worst_axis_1e-16_ohm_m2": 12.8}, "structure": {"cell": {"a": 4.208, "b": 5.989, "c": 12.643}, "sites": [["Ni", "2a", 0, 0, 0], ["Ru", "2d", 0.5, 0, 0.5], ["Ru", "4i", 0, 0, 0.3308], ["Ru", "4j", 0.5, 0, 0.1574], ["Ga", "4h", 0, 0.2436, 0.5], ["Ga", "8l", 0, 0.2521, 0.1675]], "relaxed_in": "r²SCAN", "starting_structure": "a calculated one from the Alexandria database"}, "ground_state": {"method": "r²SCAN", "program": "dft", "energy_above_hull_meV_per_atom": 5, "magnetic_order": "none"}, "notes_on_the_results": {"notes": ["The plasma frequency is 5.46 eV along a, 4.87 along b and 4.61 along c, with a root mean square of 4.99. On their own k-mesh, these sums have 0.45 states per eV and atom at the Fermi level.", "The resistivity times λ is 10.2 × 10⁻¹⁶ Ω m² along a, 11.5 along b and 12.8 along c, with a harmonic mean of 11.4."]}, "run_times": {"this_property": ["r²SCAN single point with band energies, 13 runs (12 atoms, 320 k-points): from 12 s (bands at 93 k-points) to 36 s (bands at 1,058 k-points) on 16 vCPUs (AMD EPYC), summing to 5.6 min.", "BoltzTraP2, band interpolation and Boltzmann transport, 4 runs (12 atoms): from 7 s (8 bands, 93 irreducible k-points) to 16 s (9 bands, 1,513 irreducible k-points) on 4 vCPUs (AMD EPYC), summing to 39 s.", "BoltzTraP2, band interpolation and Boltzmann transport (12 atoms, 9 bands, 4,232 irreducible k-points): 47 s on 32 vCPUs (AMD EPYC).", "Together these used 1.9 vCPU-hours."]}}